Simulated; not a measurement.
{"formula": "NiGa2GeO6", "space_group": "C2/c", "property": "relaxed structure and formation energy", "method": {"name": "r²SCAN+U (U = 2.4 eV on Ni)", "program": "dft", "known_error": "On oxides and halides with a U in our tests, it missed measured formation enthalpies by 0.03 eV per atom and volumes by 1% on average. Its competing phases and elements may have used any of our builds. Put on one zero, their energies agreed within 0.13 meV per atom in nine of ten, but about one magnetic run in fifty ended in another state."}, "notes": ["A learned potential took the relaxation's first steps, and DFT finished it. No distortion of lower symmetry was looked for, except any that an order of spins or orbitals brings, so the crystal may be unstable against one.", "The hull is built from a list of measured and predicted phases of these elements, in the same method. Most of those were relaxed by a learned potential and then loosely by DFT, which in a few left the potential's cell as it was.", "The energies of the metals with a U, and of O₂, F₂ and Cl₂, each have a shift that is fitted to measured formation enthalpies.", "A label such as O1 counts that element's sites, in the structure's order.", "Our list of phases has no other structure of this formula, so none was compared.", "Its gap is called direct or indirect in the zone of the magnetic cell, which is twice as large as the crystal's primitive cell and folds its bands.", "In our tests on oxides of divalent Mn or Ni, the gap in r²SCAN with a U was mostly too narrow, by up to 1.8 eV.", "r²SCAN+U can choose the wrong magnetic order, or give one to a crystal that really has none."], "values": {"formation_energy_eV_per_atom": -1.911, "energy_above_hull_meV_per_atom": 30, "band_gap_eV": 2.51, "gap_is_direct": false, "least_direct_gap_eV": 2.52, "density_g_per_cm3": 5.87, "volume_Å3_per_atom": 10.38, "magnetic_order": "antiferromagnetic", "kind_of_order_is_decided_in_this_method": true, "net_moment_μB_per_formula_unit": 0.0, "dimensions_of_bonding": 3, "is_polar": false, "nearest_neighbours_Å": {"Ga–O": 1.81, "Ge–O": 1.85, "Ni–O": 2.02}, "neighbours": {"Ni": "6 O (2 at 2.02, 2 at 2.08 and 2 at 2.09 Å) [NiO₆ octahedron, angles 77 to 98°]", "Ga": "4 O at 1.81 to 1.88 Å [GaO₄ tetrahedron, angles 103 to 117°]", "Ge": "6 O (2 at 1.85 and 4 at 1.93 Å) [GeO₆ octahedron, angles 85 to 95°]", "O1": "1 Ga at 1.81 Å, 1 Ge at 1.85 Å and 1 Ni at 2.02 Å", "O2": "1 Ga at 1.85 Å, 1 Ge at 1.93 Å and 2 Ni at 2.08 and 2.09 Å", "O3": "2 Ga at 1.87 and 1.88 Å and 1 Ge at 1.93 Å"}, "shortest_distances_of_other_pairs_Å": {"Ni–Ni": 2.97, "Ni–Ge": 3.0, "Ga–Ga": 3.08, "Ni–Ga": 3.27, "Ga–Ge": 3.3}, "lowest_mixture_of_other_formulas": [{"formula": "NiGa2O4", "space_group": "P4_122", "share_of_atoms": 0.7, "formation_energy_eV_per_atom": -1.951, "structure_is_from": "OQMD"}, {"formula": "GeO2", "space_group": "P4_2/mnm", "share_of_atoms": 0.3, "formation_energy_eV_per_atom": -1.917, "structure_is_from": "the Materials Project"}], "energy_above_that_mixture_meV_per_atom": 30}, "structure": {"cell": {"a": 9.361, "b": 8.756, "c": 5.116, "beta": 98.01}, "sites": [["Ni", "4e", 0, 0.0858, 0.25], ["Ga", "8f", 0.1879, 0.4022, 0.2951], ["Ge", "4e", 0, 0.7361, 0.25], ["O", "8f", 0.106, 0.252, 0.082], ["O", "8f", 0.1136, 0.1006, 0.6285], ["O", "8f", 0.1284, 0.4129, 0.6298]], "relaxed_in": "r²SCAN+U (U = 2.4 eV on Ni)", "before_relaxation": {"source": "a calculated one from the Alexandria database", "space_group": "C2/c", "cell": {"a": 9.47, "b": 8.876, "c": 5.177, "beta": 98.21}, "sites": [["Ni", "4e", 0, 0.0859, 0.25], ["Ga", "8f", 0.1879, 0.4022, 0.2944], ["Ge", "4e", 0, 0.7362, 0.25], ["O", "8f", 0.1062, 0.2514, 0.083], ["O", "8f", 0.1132, 0.0998, 0.6287], ["O", "8f", 0.1291, 0.413, 0.6293]]}}, "notes_on_the_results": {"notes": ["Through its 6 O, Ni shares edges with 2 Ni and 3 Ge, and corners with 6 Ga. Through its 4 O, Ga shares corners with 3 Ni, 2 Ga (Ga–O–Ga 110°) and 4 Ge. Through its 6 O, Ge shares edges with 3 Ni, and corners with 8 Ga.", "The formation energy is relative to Ni's fitted energy, α-Ga, diamond Ge and O₂'s fitted energy.", "Occupations of the d shells' natural orbitals, out of 1 for each spin, with U = 2.4 eV on Ni: Ni, majority 1.00 × 5 and minority 1.00 × 2, 0.99, 0.15, 0.14."]}, "run_times": {"relaxation_and_ground_state": ["The learned potential PET-OMat, first guess at the structure, which DFT may not use (20 atoms): 8 s on 4 vCPUs (AMD EPYC).", "r²SCAN+U single point, 7 runs (20 atoms): from 14 s (48 k-points, light settings) to 23 s (48 k-points, spin-polarised, light settings) on 4 vCPUs (AMD EPYC), summing to 2.2 min.", "r²SCAN+U single point, 11 runs (spin-polarised): from 8 s (40 atoms, 24 k-points, light settings) to 31 s (40 atoms, 96 k-points) on 16 vCPUs (AMD EPYC), summing to 2.9 min.", "r²SCAN+U relaxation (20 atoms, 48 k-points, spin-polarised, 6 steps): 14 s on 16 vCPUs (AMD EPYC).", "r²SCAN+U single point with band energies, 3 runs (40 atoms, 96 k-points, spin-polarised): from 38 s (bands at 16 k-points) to 51 s (bands at 47 k-points) on 16 vCPUs (AMD EPYC), summing to 2.2 min.", "Together these used 95 vCPU-minutes."]}}